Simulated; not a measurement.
{"step": "AlCl2* → AlCl* + Cl*", "face": "NiAl(110)", "about": "Part of a network of reactions for the thermal atomic layer deposition of NiAl on itself. The slab was cut from the crystal at rev-vdW-DF2's lattice (a = 2.881 Å), and is 6.2 Å thick, with its lowest 50% of atoms held and Al and Ni outermost. In rev-vdW-DF2 it had the lowest surface energy of 8 endings of 5 low-index faces that aren't polar, each in its smallest cell, at chemical potentials midway between those of the film's equilibria with its two neighbouring solids. In rev-vdW-DF2's tests of this slab with Cl, CO and an adatom, a finer k-mesh than the energies' moved an energy of adsorption by up to 0.02 eV (1.2%), a wider cell (where the site was the same) by 0.01 eV (1.1%), and more held layers by 0.04 eV (2.9%), where the percentages are of those energies' mean size.", "method": "Plane-wave PAW DFT in our DFT code. rev-vdW-DF2 made the structures and vibrations, from starts that learned potentials proposed, and r²SCAN+rVV10, optB88-vdW and RPBE are single points on those structures. optB88-vdW is close kin to rev-vdW-DF2, so their agreement shows little, and RPBE has no dispersion, so it binds large fragments too weakly. A star marks what is adsorbed. Each fragment is alone in its cell on a clean face, where a film that grows is crowded and rough. Energies are electronic, with no zero-point energy unless they say so. The slab is Al32Ni32, with its lowest 32 atoms held, in a cell of 0.94 nm² by 22.5 Å, with a dipole correction. Its k-mesh is 2×2 shifted for structures and 3×3 for energies, which are extrapolated from a Gaussian smearing of 0.2 eV. Each energy had a search for lower electronic states. rev-vdW-DF2's also tested for a magnet, and the other methods have spin only where it found one. Wavenumbers are with the slab held still, so by the reduced mass the stretch of a bond to one of its atoms is too low, by up to about half where that atom is much the lighter. Reactants and products are each at their lowest found, and apart, from runs that aren't among those timed here. Atoms count as bonded within 1.22 times the sum of their covalent radii plus 0.1 Å, and hollows of different stacking aren't told apart.", "search": "The learned potential PET-MAD began 18 scans and 40 guesses with the bonds half made, and refined the lowest, which it also tried at 24 other places. Another learned potential climbed from 32 copies of the lowest tops. DFT tried 3 of the lowest paths, and a lower one may exist. Moves between sites and conformers are taken to be faster than the step. One calculator jumped between all these structures, which is the likely cause of any warning on its trajectory's energy.", "known_errors": ["Against 15 barriers of small molecules on Ru, Rh, Ir and NiAl, derived from measurements (three are those of functionals that match molecular beams, one of them RPBE), the mean absolute error was 0.41 eV (46% of the mean size) in rev-vdW-DF2, 0.50 (55%) in r²SCAN+rVV10, 0.35 (39%) in optB88-vdW and 0.16 (18%) in RPBE. On average rev-vdW-DF2 put the 7 from the gas 0.56 eV (77%) too low, the 5 splittings on the surface 0.29 eV (31%) too low and the 3 recombinations 0.28 eV (22%) too high. In rev-vdW-DF2, 29 differences between them of over 0.2 eV (0.87 on average) were 58% off, and 86% had the right sign. So rev-vdW-DF2 missed our pass mark (0.2 eV and 25%, with differences under 50% off and 85% right in sign). RPBE met it. Trends between faces are barely tested. No measured case had a halogen, a precursor or a large ligand, or was on Mo or a silicide.", "In all 26 whole reactions that were checked against tabulated enthalpies (of metal halides, carbonyls and RuO₄), all four methods put the way from the gaseous precursor to the film too far uphill, by a mean 1.6 to 1.9 eV a molecule (47% to 57% of the mean size). Their spread doesn't show this error, and how it's shared among the steps is unknown.", "A random 162 steps were searched again on PET-MAD alone, about three times as hard and from another seed. In rev-vdW-DF2 its top was over 0.1 eV lower (about 14% of a typical barrier) in 24, and that much higher in 11. Only 10 of the lower ones were converged saddles that lead to the products, and those were at most 0.5 eV lower.", "As a test of the program alone, VASP made r²SCAN+rVV10 single points on the same structures for 1099 steps of smaller fragments without spin. Its barriers differed from our DFT code's by a mean 0.004 eV (0.6% of their mean size), and by at most 0.03."], "outcome": "The top is a saddle that was converged on DFT's forces, with a negative curvature along its mode. DFT relaxations from its two sides gave the structures before and after it. Those could stop at 0.05 eV/Å, so either may be a shelf and no true minimum.", "top_above_the_reactants_eV": {"rev-vdW-DF2": 0.45, "r²SCAN+rVV10": 0.43, "optB88-vdW": 0.48, "RPBE": 0.54, "range": "0.11 eV, 23% of their mean size (0.05 eV without RPBE)"}, "reaction_energy_eV": {"rev-vdW-DF2": 0.41, "r²SCAN+rVV10": 0.33, "optB88-vdW": 0.46, "RPBE": 0.5, "range": "0.17 eV, 40% of their mean size (0.13 eV without RPBE)", "signs": "agree"}, "rates": {"about": "By transition-state theory, at kT/h over the highest in free energy of the top and the two sides, with no tunnelling, diffusion or count of equivalent paths. Where two fragments meet, a constant is per site, and is to be multiplied by both coverages. The adsorbate's atoms vibrate harmonically on a rigid slab, with imaginary modes and those under 50 cm⁻¹ raised to that, which understates the entropy of what is loosely bound.", "°C": [200, 300, 400], "forward": {"rev-vdW-DF2_zero_point_change_to_the_top_eV": -0.01, "rev-vdW-DF2_prefactor_over_the_top_at_300_°C_per_s": "3.1e+12", "log10_rate_constant_per_s": {"rev-vdW-DF2": [7.8, 8.6, 9.2], "r²SCAN+rVV10": [8.1, 8.8, 9.4], "optB88-vdW": [7.5, 8.4, 9.0], "RPBE": [6.9, 7.9, 8.6], "range": [1.2, 0.9, 0.8], "range_without_RPBE": [0.6, 0.4, 0.4]}}, "backward": {"rev-vdW-DF2_zero_point_change_to_the_top_eV": -0.01, "rev-vdW-DF2_prefactor_over_the_top_at_300_°C_per_s": "3.0e+12", "log10_rate_constant_per_s": {"rev-vdW-DF2": [12.1, 12.2, 12.2], "r²SCAN+rVV10": [11.5, 11.7, 11.8], "optB88-vdW": [12.3, 12.3, 12.4], "RPBE": [12.2, 12.2, 12.3], "range": [0.8, 0.6, 0.6], "range_without_RPBE": [0.8, 0.6, 0.6]}}}, "in_rev-vdW-DF2": {"apart": {"AlCl2*": "Al to 2 Al and 2 Ni; Cl to 1 Al", "AlCl*": "Al to 2 Al and 2 Ni", "Cl*": "Cl to 1 Al and 2 Ni"}, "along_the_path": {"before": {"eV_against_the_top_on_the_structures_mesh": -0.47, "parting_Al1–Cl3_Å": 2.22, "bonded": "Al to 2 Al and 2 Ni; Cl to 1 Al"}, "top": {"eV_against_the_top_on_the_structures_mesh": 0.0, "parting_Al1–Cl3_Å": 3.14, "bonded": "Al to 2 Al and 2 Ni; Cl to 1 Al and 1 Ni"}, "after": {"eV_against_the_top_on_the_structures_mesh": 0.0, "parting_Al1–Cl3_Å": 3.26, "bonded": "Al to 2 Al and 2 Ni; Cl to 1 Al and 1 Ni"}}, "at_the_top": {"bonds_to_the_slab_Å": {"Al1–Ni(s)": [2.35, 2.38], "Al1–Al(s)": [2.79, 2.8], "Cl3–Al(s)": [2.33], "Cl3–Ni(s)": [2.52]}, "own_bonds_Å": {"Al1–Cl2": 2.1}, "bader_charge_e": 0.04, "bader_charges_e": {"Al1": 1.57, "Cl2": -0.79, "Cl3": -0.73}, "work_function_eV": {"clean": 4.89, "with_it": 5.26}, "d_band_centre_of_the_bonded_atoms_when_clean_eV": -1.53, "largest_move_of_a_slab_atom_Å": 0.14, "wavenumbers_cm-1": "20 47 52 62 142 155 183 228 560", "structure_Å": "Al1 0.00 0.00 1.77; Cl2 0.18 -0.14 3.86; Cl3 -2.23 2.19 1.99; Al(s) 1.69 -1.29 -0.05; Al(s) -1.79 1.13 -0.04; Ni(s) -0.85 -1.19 -0.10; Ni(s) 0.78 1.09 -0.16; Ni(s) -2.54 3.54 -0.12"}}, "doubts": ["Some of these results are doubtful; see the notes after them."], "notes_on_the_results": {"doubts": ["On a rigid slab the saddle has no imaginary mode, so its lowest one is left out of the rates."]}, "run_times": ["a search for a fragment's poses with the learned potential PET-MAD (67 atoms): 300 s on 16 vCPUs (AMD EPYC).", "a search for a step's saddles with the learned potential PET-MAD (67 atoms): 467 s on 16 vCPUs (AMD EPYC).", "rev-vdW-DF2 search for a saddle and its ends in our DFT code, with the learned potential PET-MAD choosing the steps, 2 runs (67 atoms): 232 to 439 s each on 16 vCPUs (AMD EPYC).", "rev-vdW-DF2 relaxation of a slab in our DFT code (64 atoms): 23 s on 16 vCPUs (AMD EPYC).", "rev-vdW-DF2 single point on a slab in our DFT code, with a search for lower electronic states, 3 runs (64 to 67 atoms): 11 to 197 s each on 16 vCPUs (AMD EPYC).", "r²SCAN+rVV10 single point on a slab in our DFT code, with a search for lower electronic states, 2 runs (64 to 67 atoms): 71 to 105 s each on 16 vCPUs (AMD EPYC).", "optB88-vdW single point on a slab in our DFT code, with a search for lower electronic states, 2 runs (64 to 67 atoms): 18 to 36 s each on 16 vCPUs (AMD EPYC).", "RPBE single point on a slab in our DFT code, with a search for lower electronic states, 2 runs (64 to 67 atoms): 17 to 25 s each on 16 vCPUs (AMD EPYC).", "searches for saddles and their ends with a learned potential, and not DFT (67 atoms): 22 s on one shared H100.", "rev-vdW-DF2 force constants of an adsorbate by finite differences in our DFT code (67 atoms): 192 s on 16 vCPUs (AMD EPYC)."]}